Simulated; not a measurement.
{"formula": "CaMg2P2", "space_group": "P-3m1", "property": "Seebeck coefficient against doping and temperature", "of": {"carriers": "holes"}, "method": {"name": "Boltzmann equation at a constant relaxation time, on r²SCAN's bands with spin–orbit coupling", "program": "The DFT code and BoltzTraP2 26.3.1", "known_error": "In our only tests with gaps over 1 eV in r²SCAN, on three oxides and TiCoSb, whose gaps reach 2.2 eV, it fell short of all 14 measured coefficients, typically by a third."}, "notes": ["Each mass is that of one parabolic band with as many holes and the same conductivity or Seebeck coefficient.", "The values without an axis are for grains of all orientations side by side.", "While one sign of carrier conducts, the coefficient depends on how the relaxation time changes with energy, and not on its length. The second set of values has scattering in proportion to the density of states, which in doped crystals missed measurements by more, nearly always falling short, and sometimes had the wrong sign.", "Doping only moves the Fermi level in the static crystal's bands, which is crude at 10²¹ per cm³. Phonon drag and polarons are left out, and whether the crystal can be so doped or so heated isn't calculated.", "The remaining notes are on the crystal's structure and ground state.", "The gap in r²SCAN is typically 20 to 30% too narrow, by our tests."], "caution": "Some of these results are doubtful; see the notes after them.", "values": {"net_doping_per_cm3": [1e+18, 1e+19, 1e+20, 1e+21], "seebeck_coefficient_microvolt_per_K": {"300 K": [434, 244, 107, 50], "600 K": [572, 377, 208, 95], "900 K": [662, 465, 280, 132]}, "seebeck_coefficient_with_scattering_by_density_of_states_microvolt_per_K": {"300 K": [367, 177, 33, 22], "600 K": [470, 275, 104, 41], "900 K": [545, 349, 166, 61]}, "seebeck_coefficient_by_axis_microvolt_per_K": {"a": {"300 K": [456, 268, 137, 55], "600 K": [615, 420, 245, 104], "900 K": [698, 500, 310, 144]}, "c": {"300 K": [425, 233, 89, 42], "600 K": [544, 349, 178, 82], "900 K": [628, 432, 248, 116]}}, "conductivity_over_relaxation_time_1e18_per_ohm_m_s": {"300 K": [0.054, 0.52, 4.1, 32], "600 K": [0.042, 0.41, 3.7, 31], "900 K": [0.036, 0.36, 3.4, 30]}, "conductivity_over_relaxation_time_by_axis_1e18_per_ohm_m_s": {"a": {"300 K": [0.024, 0.24, 2.3, 28], "600 K": [0.025, 0.25, 2.5, 27], "900 K": [0.026, 0.26, 2.6, 27]}, "c": {"300 K": [0.11, 1.1, 7.6, 38], "600 K": [0.076, 0.74, 6.2, 38], "900 K": [0.056, 0.55, 5.1, 36]}}, "undoped_seebeck_coefficient_microvolt_per_K": {"900 K": -331}, "undoped_seebeck_coefficient_with_scattering_by_density_of_states_microvolt_per_K": {"900 K": 28}, "undoped_seebeck_coefficient_by_axis_microvolt_per_K": {"a": {"900 K": -647}, "c": {"900 K": 639}}, "undoped_conductivity_over_relaxation_time_1e18_per_ohm_m_s": {"900 K": 0.0002}, "undoped_conductivity_over_relaxation_time_by_axis_1e18_per_ohm_m_s": {"a": {"900 K": 0.00023}, "c": {"900 K": 0.00015}}, "undoped_carriers_of_each_sign_per_cm3": {"900 K": 2100000000000000.0}, "fermi_level_below_the_valence_band_top_eV": {"300 K": [-0.07, 0.0, 0.1, 0.29], "600 K": [-0.2, -0.08, 0.06, 0.28], "900 K": [-0.37, -0.19, 0.0, 0.26]}, "conductivity_mass_in_electron_masses": {"300 K": [0.52, 0.54, 0.69, 0.89], "600 K": [0.68, 0.69, 0.76, 0.91], "900 K": [0.79, 0.79, 0.83, 0.95]}, "seebeck_mass_in_electron_masses": {"300 K": [0.63, 0.64, 0.84, 1.7], "600 K": [0.92, 0.94, 1.1, 1.7], "900 K": [1.2, 1.2, 1.3, 1.7]}, "highest_power_factor_over_relaxation_time_1e10_W_per_m_K2_s": {"300 K": 8.5, "600 K": 28, "900 K": 52}, "doping_at_that_power_factor_per_cm3": {"300 K": 6e+20, "600 K": 1e+21, "900 K": 1e+21}, "seebeck_coefficient_at_that_power_factor_microvolt_per_K": {"300 K": 67, "600 K": 97, "900 K": 132}, "with_a_coefficient_of_at_least_100_microvolt_per_K": {"highest_power_factor_over_relaxation_time_1e10_W_per_m_K2_s": {"300 K": 5.0, "600 K": 28}, "doping_at_that_power_factor_per_cm3": {"300 K": 1e+20, "600 K": 9e+20}, "seebeck_coefficient_at_that_power_factor_microvolt_per_K": {"300 K": 101, "600 K": 100}}, "gap_of_these_bands_eV": 1.76}, "structure": {"cell": {"a": 4.231, "c": 6.948}, "sites": [["Ca", "1a", 0, 0, 0], ["Mg", "2d", "1/3", "2/3", 0.3651], ["P", "2d", "1/3", "2/3", 0.7463]], "relaxed_in": "r²SCAN", "starting_structure": "a calculated one, made by putting other elements into a structure from the Materials Project or the Crystallography Open Database and relaxing it with the learned potential PET-OMat"}, "ground_state": {"method": "r²SCAN", "program": "dft", "energy_above_hull_meV_per_atom": 0, "magnetic_order": "none"}, "notes_on_the_results": {"notes": ["The bands have a gap of 1.76 eV, against a gap of 1.76 eV without spin–orbit coupling.", "Within 0.3 eV of their top, the valence bands have maxima at Γ (one valley), at Γ (one valley, 0.13 eV lower) and at Γ (one valley, 0.17 eV lower).", "The sums count the calculated bands' states within 1.2 eV of the band edges, with BoltzTraP2's limit on the Fermi function's argument (fd._FD_XMAX) set to 60. For the second set, our script finds the mean squared velocity at each energy in bins of 0.005 meV, on up to eight randomly shifted k-meshes.", "BoltzTraP2 interpolated the bands from 288 k-points that symmetry leaves distinct, and misses further points near the edges by about 1 meV. As a check, the sums were repeated with those further points in the interpolation, with other random shifts. That changes the given tables of Seebeck coefficients and conductivities by 2% or less, with a coefficient's size taken as at least 86 μV/K and at most 500.", "The undoped values hang on the gap, and the coefficient above all on the assumption that electrons and holes have the same relaxation time. At 900 K the two sets disagree even in its sign, so the bands alone don't settle it. At 900 K they hold only for a perfect crystal, since a real one's defects can outnumber so few carriers. At 300 and 600 K so few carriers cross the gap that they aren't given.", "The highest power factor is sought among the dopings of 10¹⁷ to 10²¹ per cm³ that give the coefficient the carriers' own sign, and leave the Fermi level within 0.5 eV of the gap. At 900 K it is still rising at one of those limits. At 300 and 600 K its coefficient is under 100 μV/K in size, so the carriers' own conduction of heat would leave a poor thermoelectric."]}, "run_times": {"this_property": ["r²SCAN+SOC single point with band energies, 3 runs (5 atoms, 144 k-points): from 9 s (bands at 56 k-points) to 14 s (bands at 123 k-points) on 16 vCPUs (Intel Xeon), summing to 34 s.", "BoltzTraP2, band interpolation and Boltzmann transport, 2 runs (5 atoms, 7 bands): 10 s (288 irreducible k-points) and 15 s (328 irreducible k-points) on 4 vCPUs (AMD EPYC).", "BoltzTraP2, band interpolation and search for valleys (5 atoms, 7 bands, 288 irreducible k-points): 7 s on 4 vCPUs (AMD EPYC).", "Together these used 11 vCPU-minutes."]}}